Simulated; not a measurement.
{"formula": "Ti4O5", "space_group": "I4/m", "property": "shifts of the vibrations at Γ with pressure", "method": {"name": "harmonic modes at Γ, from force constants by displacements in r²SCAN+U, in cells with 2% less and more volume, with the shape and atoms relaxed, in the same magnetic order", "program": "The DFT code, with our own scripts for the modes and their slopes", "known_error": "We haven't tested a magnet's slopes against measurement, but in 14 insulators without moments, half of 62 measured slopes, all under 10 cm⁻¹ per GPa, were met within 0.4."}, "notes": ["A Grüneisen parameter is −d ln ν/d ln V, and a slope is that times the frequency over the bulk modulus, both at zero pressure and 0 K.", "Polar modes are taken at their transverse frequencies.", "The magnetic order lowers the symmetry, and so splits some lines. Their means are given.", "In our tests, two codes' Grüneisen parameters differed by up to 0.15 for lines above 170 cm⁻¹, and mostly by up to 0.4 for those from 90 to 150, and none under 90 was compared.", "The remaining notes are on the crystal's structure and ground state.", "r²SCAN+U can choose the wrong magnetic order, or give one to a crystal that really has none.", "A U can give moments to a compound with one d electron that really has none, as it does the metal SrVO₃, and VO₂, whose ions really pair."], "caution": "Some of these results are doubtful; see the notes after them.", "values": {"highest_mode_slope_cm-1_per_GPa": 6.5, "highest_mode_gruneisen_parameter": 2.16, "least_gruneisen_parameter_of_modes_from_50_cm-1": -1.02, "modes": [{"frequency_cm-1": 177, "symmetry": "Eg", "allowed_in": "Raman", "gruneisen_parameter": -1.02, "slope_cm-1_per_GPa": -1.0, "kinetic_energy_and_motion": "Ti 86%"}, {"frequency_cm-1": 208, "symmetry": "Bg", "allowed_in": "Raman", "gruneisen_parameter": 1.91, "slope_cm-1_per_GPa": 2.2, "kinetic_energy_and_motion": "Ti 90%"}, {"frequency_cm-1": 223, "symmetry": "Bu", "allowed_in": "neither Raman nor infrared", "gruneisen_parameter": -0.14, "slope_cm-1_per_GPa": -0.2, "kinetic_energy_and_motion": "Ti 89%"}, {"frequency_cm-1": 252, "symmetry": "Eu", "allowed_in": "infrared", "gruneisen_parameter": 0.78, "slope_cm-1_per_GPa": 1.1, "kinetic_energy_and_motion": "Ti 88%"}, {"frequency_cm-1": 282, "symmetry": "Bg", "allowed_in": "Raman", "gruneisen_parameter": 0.09, "slope_cm-1_per_GPa": 0.1, "kinetic_energy_and_motion": "Ti 70%, O 30%"}, {"frequency_cm-1": 286, "symmetry": "Ag", "allowed_in": "Raman", "gruneisen_parameter": 1.19, "slope_cm-1_per_GPa": 1.9, "kinetic_energy_and_motion": "Ti 97%"}, {"frequency_cm-1": 314, "symmetry": "Au", "allowed_in": "infrared", "gruneisen_parameter": 0.0, "slope_cm-1_per_GPa": 0.0, "kinetic_energy_and_motion": "O 95%"}, {"frequency_cm-1": 343, "symmetry": "Ag", "allowed_in": "Raman", "gruneisen_parameter": 1.03, "slope_cm-1_per_GPa": 2.0, "kinetic_energy_and_motion": "Ti 95%"}, {"frequency_cm-1": 390, "symmetry": "Bg", "allowed_in": "Raman", "gruneisen_parameter": 2.05, "slope_cm-1_per_GPa": 4.5, "kinetic_energy_and_motion": "O 83%, Ti 17%"}, {"frequency_cm-1": 419, "symmetry": "Eu", "allowed_in": "infrared", "gruneisen_parameter": 1.05, "slope_cm-1_per_GPa": 2.5, "kinetic_energy_and_motion": "O 89%"}, {"frequency_cm-1": 445, "symmetry": "Bg", "allowed_in": "Raman", "gruneisen_parameter": 1.85, "slope_cm-1_per_GPa": 4.6, "kinetic_energy_and_motion": "O 77%, Ti 23%; stretches Ti–O"}, {"frequency_cm-1": 450, "symmetry": "Ag", "allowed_in": "Raman", "gruneisen_parameter": 0.74, "slope_cm-1_per_GPa": 1.9, "kinetic_energy_and_motion": "O 94%"}, {"frequency_cm-1": 464, "symmetry": "Eg", "allowed_in": "Raman", "gruneisen_parameter": 2.17, "slope_cm-1_per_GPa": 5.6, "kinetic_energy_and_motion": "O 86%; stretches Ti–O"}, {"frequency_cm-1": 470, "symmetry": "Eu", "allowed_in": "infrared", "gruneisen_parameter": 1.99, "slope_cm-1_per_GPa": 5.2, "kinetic_energy_and_motion": "O 80%, Ti 20%; stretches Ti–O"}, {"frequency_cm-1": 481, "symmetry": "Bu", "allowed_in": "neither Raman nor infrared", "gruneisen_parameter": 1.86, "slope_cm-1_per_GPa": 5.0, "kinetic_energy_and_motion": "O 89%; stretches Ti–O"}, {"frequency_cm-1": 484, "symmetry": "Au", "allowed_in": "infrared", "gruneisen_parameter": 2.17, "slope_cm-1_per_GPa": 5.8, "kinetic_energy_and_motion": "O 76%, Ti 24%; stretches Ti–O"}, {"frequency_cm-1": 487, "symmetry": "Ag", "allowed_in": "Raman", "gruneisen_parameter": 2.05, "slope_cm-1_per_GPa": 5.6, "kinetic_energy_and_motion": "O 98%; stretches Ti–O"}, {"frequency_cm-1": 539, "symmetry": "Eu", "allowed_in": "infrared", "gruneisen_parameter": 2.16, "slope_cm-1_per_GPa": 6.5, "kinetic_energy_and_motion": "O 90%; stretches Ti–O"}], "bulk_modulus_GPa": 179, "percent_change_of_axes_for_1_percent_of_volume": {"a": 0.36, "c": 0.28}}, "structure": {"cell": {"a": 6.704, "c": 4.228}, "sites": [["Ti", "8h", 0.1054, 0.2852, 0], ["O", "2a", 0, 0, 0], ["O", "8h", 0.187, 0.59, 0]], "relaxed_in": "r²SCAN+U (U = 1.4 eV on Ti)", "starting_structure": "a calculated one from the Materials Project"}, "ground_state": {"method": "r²SCAN+U", "program": "dft", "energy_above_hull_meV_per_atom": 10, "magnetic_order": "antiferromagnetic"}, "notes_on_the_results": {"notes": ["In frozen waves, with the same functional and other k-points, the mode nearest to the one at 177 cm⁻¹ lies at 189, so that frequency is doubtful.", "In frozen waves, with the same functional and other k-points, the mode nearest to the one at 539 cm⁻¹ lies at 515, so that frequency is doubtful.", "A separate calculation of its harmonic spectrum, by frozen waves, found no imaginary mode at its own wavevectors.", "The remaining notes are on the crystal's structure and ground state.", "The lowest calculated mixture of competing phases rests on the fitted energy of Ti, with which that metal's compounds are usually off by 0.1 eV for each of its atoms, and seldom by over 0.3. Alloys and other metal-rich compounds of Ti are left out in r²SCAN+U, and one of them might lower the mixture.", "In its magnetic order, a distortion strains the crystal by up to 1.7% and shifts atoms by up to 0.03 Å, which is averaged out in the structure that is given."]}, "run_times": {"this_property": ["r²SCAN+U relaxation in a fixed cell, 7 runs (9 atoms, 384 k-points, spin-polarised): from 23 s (2 steps) to 50 s (5 steps) on 16 vCPUs (AMD EPYC), summing to 4.1 min.", "r²SCAN+U finite-difference Γ-point phonons with their ground state, 3 runs (9 atoms, 256 k-points, spin-polarised): 12 to 15 min each on 16 vCPUs (AMD EPYC), summing to 41 min.", "Together these used 12 vCPU-hours."]}}